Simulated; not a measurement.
{"formula": "TiTcCoGe", "space_group": "F-43m", "property": "spin–orbit splittings at the band edges", "method": {"name": "r²SCAN with spin–orbit coupling", "program": "dft", "known_error": "In our tests on 11 semiconductors with no atom heavier than tellurium, r²SCAN's split-off energies were typically 5% under the measured ones (in Carrier and Wei, arXiv:cond-mat/0403409), while its gaps are usually too narrow, and its spin splittings have had only one test against measurement (Sakano et al., arXiv:1205.3005)."}, "notes": ["The bands, and so the gap, were made self-consistent with spin–orbit coupling, with no atom moved.", "The remaining notes are on the crystal's structure and ground state.", "r²SCAN puts the magnetic metals Cr, Fe and Co too low in energy beside many of their compounds, so one that has been made can seem unstable, most of all where that element is among its competing phases.", "In an intermetallic compound, boride, carbide or silicide of a transition metal, the gap in r²SCAN can be too wide as well as too narrow."], "values": {"r²SCAN_gap_without_the_coupling_eV": 0.14, "r²SCAN_gap_with_the_coupling_eV": 0.13, "valence_top_at": "Γ", "conduction_bottom_at": "Γ", "valence_split_off_energy_eV": 0.039, "valence_spin_splitting_meV": 0, "conduction_spin_splitting_meV": 0}, "structure": {"cell": {"a": 5.943}, "sites": [["Ti", "4a", 0, 0, 0], ["Tc", "4c", 0.25, 0.25, 0.25], ["Co", "4d", 0.75, 0.75, 0.75], ["Ge", "4b", 0.5, 0.5, 0.5]], "relaxed_in": "r²SCAN", "starting_structure": "a calculated one from the Open Quantum Materials Database"}, "ground_state": {"method": "r²SCAN", "program": "dft", "energy_above_hull_meV_per_atom": 69, "magnetic_order": "none"}, "notes_on_the_results": {"notes": ["Without the coupling, the valence edge at Γ is a threefold level. With it, the edge there is fourfold, counting spins, and a twofold level lies 39 meV lower, which is the split-off energy.", "Without the coupling, the conduction edge isn't a threefold level that lies clear of the other bands, so it gets no split-off energy.", "Spins at the valence edge: the band's two branches lie within 1 meV of each other. At Γ the level is fourfold, or nearly, so no one linear coefficient describes it. In the directions that were tried, a step of 0.004 Å⁻¹ parts the two levels nearest the gap as an α of up to 0.11 eV Å would, which doesn't count.", "Spins at the conduction edge: the band's two branches lie within 1 meV of each other. At Γ the level is fourfold, or nearly, so no one linear coefficient describes it. In the directions that were tried, a step of 0.004 Å⁻¹ parts the two levels nearest the gap as an α of up to 0.14 eV Å would, which doesn't count."]}, "run_times": {"this_property": ["r²SCAN+SOC single point with band energies (4 atoms, 7×7×7 k-mesh, with a search for the band edges over many further k-points): 19 s on 4 vCPUs (Intel Xeon)."]}}